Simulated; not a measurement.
{"formula": "Sr2AuIn7", "space_group": "P-4m2", "property": "orbital make-up of the electronic states", "method": {"name": "r²SCAN, with Löwdin's projections of the states", "program": "our DFT code", "known_error": "In our tests on 61 crystals, our DFT code and VASP agreed within 0.05 eV on a centre and 1 point on a share nine times in ten, but another choice of orbitals often changes a share by 10 to 60% of itself, and typically moves a centre by 0.1 eV, or by 0.3 for an early metal's d and 0.7 for a metal's p."}, "notes": ["Our DFT code projects the states on free atoms' orbitals, made orthogonal by Löwdin's method, and our own script averages over energy, so counts and shares are approximate.", "A shell's centre is the mean energy of the middle 80% of its filled states, over all its element's atoms, and its marks are the means around their 10% and 90% points. Its count includes its share of the bonds, so a formally empty shell has one too.", "Energies are from the Fermi level, and states are counted down to −12 eV, or −17 for In 5s and In 5p. A shell may have gaps between its marks, so its centre is a mean and needn't be a level. Weight in a distant band can pull a mark far out, and the centre too.", "Densities of states are of both spins, and are converged to about 5%, except beside narrow peaks and in dips. Those at the Fermi level are averaged over about 0.1 eV, so beside a steep edge they take in its tail.", "The rest of the states lies in shells that aren't named, such as most elements' outer s, or in no orbital, as between the atoms. Most metals' empty p shells aren't projected on, so their neighbours' counts and shares take in part of that weight.", "The empty d shell of Sr is projected on for the shares, and not for the counts.", "The d shell of Sr is wide enough to take in part of the neighbours' states, so its weight at the Fermi level can be too high.", "These states are calculated without spin–orbit coupling, which would split Au 5d and In 5p."], "caution": "The crystal's structure or ground state is in some doubt; see the notes after the results.", "structure": {"cell": {"a": 4.759, "c": 12.259}, "sites": [["Sr", "2g", 0, 0.5, 0.2358], ["Au", "1a", 0, 0, 0], ["In", "1b", 0.5, 0.5, 0], ["In", "1c", 0.5, 0.5, 0.5], ["In", "1d", 0, 0, 0.5], ["In", "2g", 0, 0.5, 0.6427], ["In", "2g", 0, 0.5, 0.871]], "relaxed_in": "r²SCAN", "starting_structure": "a calculated one from the Alexandria database"}, "values": {"filled_shells": {"Au 5d": {"electrons_per_atom": 9.7, "centre_eV": -4.51, "lower_mark_eV": -5.3, "upper_mark_eV": -3.4}, "In 5s": {"electrons_per_atom": 1.1, "centre_eV": -5.89, "lower_mark_eV": -8.7, "upper_mark_eV": -1.9}, "In 5p": {"electrons_per_atom": 2.3, "centre_eV": -2.96, "lower_mark_eV": -7.1, "upper_mark_eV": -0.6}}, "states_at_the_fermi_level_per_eV_per_atom": 0.25, "mean_states_per_eV_per_atom_in_ranges_from_the_fermi_level": {"−1.5 to 0 eV": 0.42, "−0.3 to 0 eV": 0.32, "0 to 0.3 eV": 0.27, "0 to 1.5 eV": 0.37}, "shares_at_the_fermi_level_percent": {"In 5p": 62, "Sr 4d": 17, "In 5s": 12, "Au 5d": 3, "the rest": 7}, "states_at_the_fermi_level_per_eV_per_atom_of_its_element": {"Sr 4d": 0.21, "Au 5d": 0.076, "In 5s": 0.043, "In 5p": 0.22}}, "ground_state": {"method": "r²SCAN", "program": "our DFT code", "energy_above_hull_meV_per_atom": 42, "magnetic_order": "none"}, "notes_on_the_results": {"notes": ["Within 1.5 eV of the Fermi level the density of states, per eV and atom and averaged over about 0.1 eV, is highest (0.62) at +1.25 eV. Within 1.5 eV of the Fermi level it is lowest (0.19) at +0.75 eV.", "The remaining notes are on the crystal's structure and ground state.", "The crystal lies 42 meV per atom above another structure of this formula, one built by analogy with a form of Ca₂AuGa₇, in space group P4mm."]}, "run_times": {"this_property": ["Our DFT code, r²SCAN single point with density of states, 2 runs (10 atoms, 192 k-points, 1,176-point k-mesh for the density of states): 68 to 96 s each on 16 vCPUs (Intel Xeon).", "Of these, the runs added for the analysis of the shells (methods run: r²SCAN) used 26 vCPU-minutes.", "Of these, the runs added for the analysis of the Fermi level (methods run: r²SCAN) used 18 vCPU-minutes.", "A calculation may also rest on runs that weren't added for it."]}}